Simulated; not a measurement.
{"material": "amorphous SiO₂/largely crystalline HfO₂ with an oxide layer of 75% Ti and 25% Mo", "family": "dipole layers between amorphous silica and largely crystalline hafnia", "design": {"dopant": "Ti", "codopant": "Mo", "share": 25}, "added_cations_1e14_per_cm2": {"Mo": 1.81, "Ti": 5.44}, "method": "Learned potentials made this structure. NEP89 quenched the two films, and PET-MAD relaxed them, and then, with every mass set to 25 u, melted the middle of the stack at 5000 K, held it at 3200 K for 4.5 ps, cooled it to 1400 K in 9 ps and then to 100 K, and relaxed it. r²SCAN at 500 eV (PAW, Γ point, dipole correction) then relaxed it for up to 12 steps, towards 0.12 eV/Å. Atoms tagged 0 stayed where the potentials put them, and those tagged 2 moved as one body. The undoped stacks' and crystalline oxides' values were calculated beforehand in the DFT code, with the same PAW files. A threshold shift is the vacuum step of a blank, which is the same stack with a layer of HfO₂, less this stack's.", "check_against_measurements": "This method missed its check: for six elements, differences between mean shifts were 0.32 V off, where 0.25 was allowed and predicting no change gives 0.44. That supports a large change's direction, and not its size. The other quantities are unchecked. No measured shift was compared for Mo. Measured with Ti alone, in other stacks: about +0.25 V for 1 nm of its oxide (Maeng et al., Applied Physics Letters 96, 082905, 2010).", "limits": "There is no silicon channel, gate metal or fixed charge, and the layer was put at the interface by hand. The potentials have no explicit long-range electrostatics. PET-MAD's energies favour large dipoles more than r²SCAN's do, so it probably exaggerates differences between layers. The slab's free faces can set its gap. The melt's height is fixed by an assumed volume for each oxide, which the added thickness mostly repeats.", "note": "This is one small glass. Its step scatters from glass to glass by 0.6 to 1.2 V, depending on the layer, so only the mean of many is a prediction. A state's shares are as the DFT code divides it among the atoms, and another division would give other shares.", "zero_of_the_shifts": "The blank only adds HfO₂ to HfO₂, which should shift nothing, yet its vacuum step lies 0.26 ± 0.05 V from that of the stack with no layer, for an unknown cause. So the zero of these shifts is unsure by about that much, and those from the blank were mostly more negative than the measured ones. This layer's mean shift is negative from the blank and positive from the stack with no layer, so the calculation doesn't show which way it moves a threshold.", "threshold_shift_of_all_cells_V": {"mean": -0.128, "standard_error": 0.061, "cells": 125, "mean_from_the_stack_with_no_layer": 0.131}, "r2SCAN": {"vacuum_step_hafnia_less_silica_eV": -2.111, "slab_gap_eV": 2.712, "highest_filled_state_shares": {"O": 0.96, "Si": 0.03, "Hf": 0.0, "Ti": 0.01, "Mo": 0.0}, "lowest_empty_state_shares": {"O": 0.33, "Si": 0.0, "Hf": 0.03, "Ti": 0.15, "Mo": 0.5}, "threshold_shift_V": 0.882, "largest_force_left_eV_per_angstrom": 0.118, "dopants": {"Mo": {"effective_coordination_number": 4.15, "oxygen_bond_angstrom": 1.797, "share_of_its_oxygens_on_Si": 0.0, "share_of_its_oxygens_on_Hf": 0.44}, "Ti": {"effective_coordination_number": 4.2, "oxygen_bond_angstrom": 1.856, "share_of_its_oxygens_on_Si": 0.35, "share_of_its_oxygens_on_Hf": 0.35}}, "Si_O_Si_bridges": 43, "oxygens_on_one_Si": 10, "O_O_bonds": 0}, "structure_from_the_learned_potentials": {"cell_angstrom": [10.5, 10.5, 30.0], "elements": "O Si O O Si Si O O O O O Si O Si O Si O O Si O O O O Si Si O Si O Si O Si O O O Si Si O O Si O O O Si O Si O Si Si Si O O O Si Si O O O Si O O O O O O O Si O O O O O O O O O Hf Hf O O O O O O O O Hf O O O O O O O Hf O O O O O O Hf Hf O O O O Hf O Hf Hf O O O Hf Hf O O O O Hf O O O Hf O Hf O O O Hf Hf Hf O Hf O Hf O Hf Hf Hf Hf O O Hf O O Ti Ti O Mo O Ti O O O Ti O O O O O O Ti O O Mo Ti O O O", "tags": "10000011001001100010110110111100101010111001000100110000111000100000101021221112222212211222121221111221111112211112122111212222222222111122111111111111111111111111111111", "positions_angstrom": [[8.429, 9.524, 9.93], [5.124, 1.172, 6.514], [5.323, 3.706, 8.852], [8.865, 1.651, 6.217], [7.66, 2.62, 6.736], [10.136, 1.412, 7.187], [7.805, 0.43, 12.164], [3.393, 1.079, 10.316], [8.237, 4.099, 6.483], [4.528, 6.225, 8.858], [10.036, 9.432, 11.934], [8.641, 9.618, 8.344], [7.549, 8.554, 5.492], [3.847, 0.885, 12.894], [3.039, 2.234, 12.372], [0.167, 6.698, 8.878], [8.772, 8.165, 7.642], [3.753, 8.69, 9.319], [2.911, 10.095, 9.718], [9.89, 0.076, 8.065], [9.163, 3.871, 10.486], [2.984, 3.325, 18.592], [0.75, 8.021, 8.082], [0.732, 8.475, 11.319], [0.366, 10.356, 17.126], [2.434, 0.303, 8.377], [6.271, 7.017, 11.466], [6.935, 7.889, 12.661], [2.725, 2.527, 10.776], [3.311, 3.936, 10.154], [5.025, 7.752, 8.902], [9.002, 6.321, 5.673], [6.14, 1.566, 10.466], [10.246, 2.674, 8.215], [8.989, 10.415, 11.167], [6.013, 2.256, 9.049], [0.26, 6.779, 19.079], [3.163, 4.462, 7.454], [10.135, 2.662, 9.899], [8.918, 4.763, 13.001], [5.438, 1.27, 12.971], [3.552, 1.296, 6.133], [1.809, 5.321, 7.152], [1.758, 7.865, 12.426], [9.44, 5.14, 6.702], [1.423, 5.681, 8.705], [2.34, 0.419, 6.768], [8.1, 4.361, 11.655], [8.935, 7.883, 6.033], [7.305, 10.165, 7.619], [1.583, 9.532, 10.433], [8.736, 2.294, 14.632], [4.047, 4.688, 8.846], [1.264, 8.144, 6.532], [5.156, 1.198, 8.152], [0.493, 4.634, 6.432], [6.214, 7.777, 10.015], [6.672, 1.588, 11.983], [9.562, 1.281, 10.518], [9.471, 5.82, 8.179], [0.996, 1.225, 6.362], [10.416, 8.448, 5.629], [7.099, 5.595, 11.254], [2.024, 6.709, 6.286], [6.22, 2.295, 6.024], [6.49, 9.203, 6.571], [7.465, 2.416, 8.34], [5.609, 8.139, 7.426], [0.032, 7.271, 10.401], [2.268, 9.375, 6.245], [1.138, 2.713, 10.493], [5.518, 10.246, 5.836], [4.438, 5.07, 24.458], [10.489, 0.307, 18.68], [6.922, 10.319, 22.69], [8.397, 3.319, 24.077], [9.326, 6.607, 20.412], [5.607, 8.53, 20.859], [4.657, 6.942, 11.867], [1.673, 3.316, 22.692], [4.44, 8.568, 24.455], [6.92, 3.32, 22.695], [9.645, 3.328, 22.49], [4.441, 1.569, 24.455], [2.994, 5.086, 20.427], [5.808, 5.07, 22.985], [4.398, 10.321, 22.498], [1.109, 5.37, 17.012], [7.884, 6.941, 14.982], [1.673, 6.816, 22.694], [1.998, 1.564, 24.505], [9.692, 1.571, 24.444], [2.759, 6.887, 18.571], [0.559, 5.066, 22.977], [2.536, 10.334, 19.066], [7.252, 8.57, 24.506], [1.997, 5.064, 24.507], [8.277, 1.747, 20.192], [3.08, 8.462, 20.617], [5.564, 1.535, 20.821], [1.642, 1.684, 19.177], [0.562, 8.565, 22.974], [4.394, 6.821, 22.499], [5.46, 5.11, 20.886], [7.922, 10.154, 18.849], [0.31, 1.529, 20.835], [6.708, 8.543, 19.156], [6.345, 4.695, 16.71], [6.691, 1.353, 18.963], [0.563, 1.565, 22.974], [7.253, 1.568, 24.505], [4.306, 1.936, 16.566], [3.864, 5.131, 16.79], [9.355, 10.319, 20.331], [4.312, 3.403, 20.406], [1.998, 8.567, 24.505], [3.053, 1.705, 20.619], [6.922, 6.819, 22.695], [1.675, 10.316, 22.689], [1.513, 5.098, 19.038], [5.414, 10.236, 18.889], [0.918, 8.869, 17.27], [9.691, 5.071, 24.451], [9.494, 3.358, 20.415], [9.693, 8.568, 24.446], [8.398, 6.817, 24.078], [4.393, 3.324, 22.5], [9.645, 6.82, 22.49], [7.251, 5.069, 24.508], [3.143, 3.315, 24.084], [8.399, 10.317, 24.075], [5.81, 1.568, 22.983], [9.648, 10.32, 22.49], [3.145, 10.315, 24.081], [0.301, 8.824, 20.741], [4.024, 7.231, 16.816], [0.012, 6.995, 14.987], [4.223, 6.756, 20.349], [3.145, 6.815, 24.084], [5.811, 8.569, 22.983], [4.069, 10.322, 20.428], [1.597, 0.951, 16.873], [0.337, 5.024, 20.877], [1.57, 8.47, 19.163], [8.878, 4.852, 16.059], [5.88, 7.243, 16.096], [8.085, 0.85, 15.633], [3.316, 0.443, 16.169], [8.359, 4.938, 20.079], [1.223, 5.89, 15.33], [5.593, 3.168, 18.808], [4.575, 3.603, 17.286], [8.272, 8.332, 20.457], [3.728, 9.258, 16.665], [0.762, 4.314, 14.453], [6.548, 8.27, 14.441], [7.853, 6.992, 17.995], [3.27, 0.577, 14.387], [7.285, 1.596, 17.034], [9.642, 0.079, 16.139], [5.218, 7.23, 18.616], [4.714, 8.394, 14.169], [9.413, 3.956, 14.521], [7.216, 3.093, 12.16], [7.116, 9.903, 14.99], [7.491, 6.034, 16.502], [3.609, 8.147, 12.776], [3.733, 9.892, 12.157], [0.35, 3.349, 18.901], [2.772, 6.8, 15.081]]}, "structure_after_r2SCAN": {"cell_angstrom": [10.5, 10.5, 30.0], "elements": "O Si O O Si Si O O O O O Si O Si O Si O O Si O O O O Si Si O Si O Si O Si O O O Si Si O O Si O O O Si O Si O Si Si Si O O O Si Si O O O Si O O O O O O O Si O O O O O O O O O Hf Hf O O O O O O O O Hf O O O O O O O Hf O O O O O O Hf Hf O O O O Hf O Hf Hf O O O Hf Hf O O O O Hf O O O Hf O Hf O O O Hf Hf Hf O Hf O Hf O Hf Hf Hf Hf O O Hf O O Ti Ti O Mo O Ti O O O Ti O O O O O O Ti O O Mo Ti O O O", "tags": "10000011001001100010110110111100101010111001000100110000111000100000101021221112222212211222121221111221111112211112122111212222222222111122111111111111111111111111111111", "positions_angstrom": [[8.453, 9.512, 9.934], [5.124, 1.172, 6.514], [5.323, 3.706, 8.852], [8.865, 1.651, 6.217], [7.66, 2.62, 6.736], [10.136, 1.412, 7.187], [7.856, 0.446, 12.145], [3.409, 1.062, 10.334], [8.237, 4.099, 6.483], [4.528, 6.225, 8.858], [10.086, 9.42, 11.943], [8.641, 9.618, 8.344], [7.549, 8.554, 5.492], [3.912, 0.932, 12.862], [3.081, 2.271, 12.359], [0.167, 6.698, 8.878], [8.772, 8.165, 7.642], [3.753, 8.69, 9.319], [2.914, 10.085, 9.71], [9.89, 0.076, 8.065], [9.181, 3.862, 10.458], [3.537, 3.727, 18.346], [0.75, 8.021, 8.082], [0.797, 8.451, 11.348], [0.914, 10.73, 16.942], [2.434, 0.303, 8.377], [6.362, 7.062, 11.45], [7.178, 7.988, 12.493], [2.74, 2.527, 10.766], [3.316, 3.939, 10.152], [5.025, 7.752, 8.902], [9.002, 6.321, 5.673], [6.17, 1.613, 10.48], [10.246, 2.674, 8.215], [9.041, 10.395, 11.16], [6.013, 2.256, 9.049], [0.839, 7.164, 18.822], [3.163, 4.462, 7.454], [10.155, 2.65, 9.89], [9.036, 4.914, 12.893], [5.5, 1.31, 12.953], [3.552, 1.296, 6.133], [1.809, 5.321, 7.152], [1.854, 7.854, 12.441], [9.44, 5.14, 6.702], [1.423, 5.681, 8.705], [2.34, 0.419, 6.768], [8.148, 4.39, 11.627], [8.935, 7.883, 6.033], [7.305, 10.165, 7.619], [1.605, 9.526, 10.447], [9.317, 2.516, 14.411], [4.047, 4.688, 8.846], [1.264, 8.144, 6.532], [5.156, 1.198, 8.152], [0.493, 4.634, 6.432], [6.223, 7.78, 9.993], [6.744, 1.621, 11.976], [9.604, 1.264, 10.506], [9.471, 5.82, 8.179], [0.996, 1.225, 6.362], [10.416, 8.448, 5.629], [7.103, 5.592, 11.248], [2.024, 6.709, 6.286], [6.22, 2.295, 6.024], [6.49, 9.203, 6.571], [7.465, 2.416, 8.34], [5.609, 8.139, 7.426], [0.081, 7.26, 10.415], [2.268, 9.375, 6.245], [1.155, 2.708, 10.493], [5.518, 10.246, 5.836], [5.022, 5.458, 24.229], [11.061, 0.612, 18.515], [7.507, 10.707, 22.462], [8.982, 3.708, 23.848], [9.93, 7.002, 20.185], [6.196, 8.912, 20.626], [4.793, 7.018, 12.007], [2.257, 3.704, 22.463], [5.024, 8.956, 24.226], [7.504, 3.709, 22.466], [10.229, 3.716, 22.261], [5.025, 1.957, 24.226], [3.567, 5.471, 20.176], [6.392, 5.458, 22.756], [4.982, 10.71, 22.269], [1.698, 5.728, 16.719], [8.309, 7.117, 14.692], [2.257, 7.204, 22.465], [2.582, 1.952, 24.276], [10.277, 1.96, 24.215], [3.319, 7.263, 18.33], [1.143, 5.455, 22.748], [3.129, 10.732, 18.852], [7.836, 8.959, 24.277], [2.581, 5.452, 24.278], [8.864, 2.146, 19.938], [3.656, 8.847, 20.387], [6.152, 1.923, 20.595], [2.199, 2.075, 18.974], [1.146, 8.954, 22.746], [4.978, 7.21, 22.27], [6.035, 5.492, 20.649], [8.482, 10.537, 18.651], [0.886, 1.925, 20.617], [7.283, 8.911, 18.912], [6.854, 5.042, 16.506], [7.263, 1.736, 18.73], [1.147, 1.954, 22.745], [7.837, 1.957, 24.276], [4.802, 2.328, 16.254], [4.395, 5.515, 16.468], [9.904, 10.687, 20.126], [4.891, 3.795, 20.159], [2.582, 8.956, 24.276], [3.638, 2.106, 20.387], [7.506, 7.207, 22.466], [2.259, 10.705, 22.46], [2.085, 5.481, 18.78], [5.986, 10.63, 18.66], [1.556, 9.276, 17.031], [10.275, 5.46, 24.222], [10.069, 3.754, 20.191], [10.277, 8.956, 24.217], [8.983, 7.206, 23.85], [4.977, 3.713, 22.271], [10.229, 7.208, 22.261], [7.835, 5.457, 24.279], [3.727, 3.703, 23.855], [8.983, 10.706, 23.846], [6.394, 1.957, 22.754], [10.232, 10.708, 22.261], [3.729, 10.704, 23.852], [0.87, 9.173, 20.527], [4.57, 7.616, 16.574], [0.366, 7.485, 15.034], [4.796, 7.139, 20.12], [3.729, 7.204, 23.855], [6.395, 8.958, 22.754], [4.659, 10.715, 20.199], [2.086, 1.401, 16.763], [0.929, 5.419, 20.641], [2.152, 8.857, 18.943], [9.403, 5.107, 15.887], [6.445, 7.61, 15.96], [8.599, 1.11, 15.419], [3.796, 0.788, 16.104], [8.946, 5.341, 19.876], [1.589, 6.35, 15.079], [6.117, 3.504, 18.538], [5.08, 3.978, 17.009], [8.846, 8.704, 20.219], [4.309, 9.625, 16.574], [1.115, 4.858, 14.109], [6.959, 8.532, 14.261], [8.406, 7.362, 17.752], [3.391, 0.705, 14.394], [7.792, 1.909, 16.78], [10.164, 0.386, 15.984], [5.759, 7.627, 18.392], [5.135, 8.672, 14.105], [9.839, 4.227, 14.325], [7.319, 3.113, 12.209], [7.623, 10.153, 14.836], [8.028, 6.346, 16.288], [3.742, 8.187, 12.954], [3.733, 9.912, 12.237], [0.914, 3.737, 18.672], [3.175, 7.268, 14.784]]}, "run_times": ["melt and quench of 2 cells with the learned potential PET-MAD, 64 runs (170 atoms): 2,052 to 5,872 s each on 4 vCPUs (AMD EPYC, Intel Xeon).", "r²SCAN relaxation, 127 runs (170 atoms): 117 to 719 s each on 16 vCPUs (AMD EPYC, Intel Xeon).", "HSE06 single point, 4 runs (170 atoms): 478 to 1,026 s each on 16 vCPUs (AMD EPYC, Intel Xeon)."]}